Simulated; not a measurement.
{"series": "The ions of Co(CO)2(NO)L (L neutral), in the gas", "what_changes": "the ligand L", "about": "These values are gathered from the members' own records, and the series may have further members that aren't given here. A pair of members is compared in the methods that have both. The methods disagree on it if two put it in opposite orders, each by more than any stated margin, and it's otherwise too close to tell if one is within that margin. Signs are counted likewise. A percentage is null where the mean size is within the margin. Agreement between methods doesn't show that they're right.", "quantities": [{"quantity": "the vertical ionisation energy, in eV", "methods_and_checks": ["Single points in PySCF, in a triple-zeta basis with diffuse functions (quadruple zeta for CCSD(T)), on ωB97X-D3(BJ) structures, with a shared spin–orbit shift and, unless the value is vertical, zero-point energy. A member may never have been made. The check that follows covers only the members that are marked as within it. On 24 measured vertical ionisation energies of transition metals' compounds (d⁰ and d¹⁰ halides and oxides, metallocenes and two carbonyls), ωB97M-V is off by a mean of 0.22 eV (2.3%), which passes the limit of 5% that was set beforehand, as do its trends."], "members": [{"member": "Co(vtms)(CO)2(NO) (L = vtms, vinyltrimethylsilane)", "note": "In ωB97M-V, Co(vtms)(CO)2(NO)⁺ at the neutral's structure is a mixture of spins (⟨S²⟩ is 1.33, against 0.75 for a pure doublet), and no energy is corrected for that. In B2GP-PLYP-D3(BJ), Co(vtms)(CO)2(NO)⁺ at the neutral's structure slid away from the electronic state that it started in. Its own record has more doubts.", "ωB97M-V": 7.56, "PBE0-D3(BJ)": 7.68, "r²SCAN-D4": 7.97, "B2GP-PLYP-D3(BJ)": 8.47}, {"member": "Co(C2Me2)(CO)2(NO) (L = C2Me2, 2-butyne)", "note": "In ωB97M-V, Co(C2Me2)(CO)2(NO)⁺ at the neutral's structure is a mixture of spins (⟨S²⟩ is 1.41, against 0.75 for a pure doublet), and no energy is corrected for that. In B2GP-PLYP-D3(BJ), Co(C2Me2)(CO)2(NO)⁺ at the neutral's structure slid away from the electronic state that it started in. Its own record has more doubts.", "ωB97M-V": 7.3, "PBE0-D3(BJ)": 7.36, "r²SCAN-D4": 7.6, "B2GP-PLYP-D3(BJ)": 8.13}, {"member": "Co(CO)2(NO)(N2) (L = N2, dinitrogen)", "note": "It's within the check. In ωB97M-V, Co(CO)2(NO)(N2)⁺ at the neutral's structure is a mixture of spins (⟨S²⟩ is 1.40, against 0.75 for a pure doublet), and no energy is corrected for that. In ωB97M-V, Co(CO)2(NO)(N2) is a mixture of spins (⟨S²⟩ is 1.02, against 0.00 for a pure singlet), and no energy is corrected for that.", "ωB97M-V": 7.85, "PBE0-D3(BJ)": 8.07, "r²SCAN-D4": 8.39, "B2GP-PLYP-D3(BJ)": 7.73}, {"member": "Co(CO)2(NO)(CNMe) (L = CNMe, methyl isocyanide)", "note": "It's within the check. In ωB97M-V, Co(CO)2(NO)(CNMe)⁺ at the neutral's structure is a mixture of spins (⟨S²⟩ is 1.29, against 0.75 for a pure doublet), and no energy is corrected for that. In B2GP-PLYP-D3(BJ), Co(CO)2(NO)(CNMe)⁺ at the neutral's structure slid away from the electronic state that it started in. Its own record has more doubts.", "ωB97M-V": 7.29, "PBE0-D3(BJ)": 7.46, "r²SCAN-D4": 7.77, "B2GP-PLYP-D3(BJ)": 8.18}, {"member": "Co(CO)2(NO)(PH3) (L = PH3, phosphine)", "note": "In ωB97M-V, Co(CO)2(NO)(PH3)⁺ at the neutral's structure is a mixture of spins (⟨S²⟩ is 1.25, against 0.75 for a pure doublet), and no energy is corrected for that. In ωB97M-V, Co(CO)2(NO)(PH3) is a mixture of spins (⟨S²⟩ is 0.82, against 0.00 for a pure singlet), and no energy is corrected for that.", "ωB97M-V": 7.69, "PBE0-D3(BJ)": 7.82, "r²SCAN-D4": 8.11, "B2GP-PLYP-D3(BJ)": 7.59, "CCSD(T)": 7.9}, {"member": "Co(CO)2(NO)(PMe3) (L = PMe3, trimethylphosphine)", "note": "In ωB97M-V, Co(CO)2(NO)(PMe3)⁺ at the neutral's structure is a mixture of spins (⟨S²⟩ is 1.21, against 0.75 for a pure doublet), and no energy is corrected for that. In ωB97M-V, Co(CO)2(NO)(PMe3) is a mixture of spins (⟨S²⟩ is 0.77, against 0.00 for a pure singlet), and no energy is corrected for that.", "ωB97M-V": 7.26, "PBE0-D3(BJ)": 7.34, "r²SCAN-D4": 7.52, "B2GP-PLYP-D3(BJ)": 7.16}, {"member": "Co(CO)2(NO)(NH3) (L = NH3, ammine)", "note": "In ωB97M-V, Co(CO)2(NO)(NH3)⁺ at the neutral's structure is a mixture of spins (⟨S²⟩ is 1.44, against 0.75 for a pure doublet), and no energy is corrected for that. In B2GP-PLYP-D3(BJ), Co(CO)2(NO)(NH3)⁺ at the neutral's structure slid away from the electronic state that it started in. Its own record has more doubts.", "ωB97M-V": 7.2, "PBE0-D3(BJ)": 7.34, "r²SCAN-D4": 7.55, "B2GP-PLYP-D3(BJ)": 7.95, "CCSD(T)": 7.36}, {"member": "Co(CO)2(NO)(NMe3) (L = NMe3, trimethylamine)", "note": "In ωB97M-V, Co(CO)2(NO)(NMe3)⁺ at the neutral's structure is a mixture of spins (⟨S²⟩ is 1.45, against 0.75 for a pure doublet), and no energy is corrected for that. In B2GP-PLYP-D3(BJ), Co(CO)2(NO)(NMe3)⁺ at the neutral's structure slid away from the electronic state that it started in. Its own record has more doubts.", "ωB97M-V": 7.12, "PBE0-D3(BJ)": 7.22, "r²SCAN-D4": 7.43, "B2GP-PLYP-D3(BJ)": 7.85}, {"member": "Co(CO)2(NO)(py) (L = py, pyridine)", "note": "In ωB97M-V, Co(CO)2(NO)(py)⁺ at the neutral's structure is a mixture of spins (⟨S²⟩ is 1.47, against 0.75 for a pure doublet), and no energy is corrected for that. In B2GP-PLYP-D3(BJ), Co(CO)2(NO)(py)⁺ at the neutral's structure slid away from the electronic state that it started in. Its own record has more doubts.", "ωB97M-V": 6.94, "PBE0-D3(BJ)": 7.06, "r²SCAN-D4": 7.29, "B2GP-PLYP-D3(BJ)": 7.66}, {"member": "Co(CO)2(NO)(NCMe) (L = NCMe, acetonitrile)", "note": "In ωB97M-V, Co(CO)2(NO)(NCMe)⁺ at the neutral's structure is a mixture of spins (⟨S²⟩ is 1.43, against 0.75 for a pure doublet), and no energy is corrected for that. In B2GP-PLYP-D3(BJ), Co(CO)2(NO)(NCMe)⁺ at the neutral's structure slid away from the electronic state that it started in. Its own record has more doubts.", "ωB97M-V": 6.94, "PBE0-D3(BJ)": 7.1, "r²SCAN-D4": 7.36, "B2GP-PLYP-D3(BJ)": 7.76}, {"member": "Co(CO)2(NO)(OH2) (L = OH2, aqua)", "note": "In ωB97M-V, Co(CO)2(NO)(OH2)⁺ at the neutral's structure is a mixture of spins (⟨S²⟩ is 1.39, against 0.75 for a pure doublet), and no energy is corrected for that. In B2GP-PLYP-D3(BJ), Co(CO)2(NO)(OH2)⁺ at the neutral's structure slid away from the electronic state that it started in. Its own record has more doubts.", "ωB97M-V": 7.42, "PBE0-D3(BJ)": 7.54, "r²SCAN-D4": 7.74, "B2GP-PLYP-D3(BJ)": 8.2, "CCSD(T)": 7.58}, {"member": "Co(CO)2(NO)(thf) (L = thf, tetrahydrofuran)", "note": "In ωB97M-V, Co(CO)2(NO)(thf)⁺ at the neutral's structure is a mixture of spins (⟨S²⟩ is 1.49, against 0.75 for a pure doublet), and no energy is corrected for that. In B2GP-PLYP-D3(BJ), Co(CO)2(NO)(thf)⁺ at the neutral's structure slid away from the electronic state that it started in. Its own record has more doubts.", "ωB97M-V": 7.1, "PBE0-D3(BJ)": 7.23, "r²SCAN-D4": 7.43, "B2GP-PLYP-D3(BJ)": 7.79}, {"member": "Co(CO)2(NO)(SMe2) (L = SMe2, dimethyl sulfide)", "note": "The double hybrid lies 0.62 eV outside the other functionals' range for this value. Either side may be wrong, as where one determinant describes a species badly. In ωB97M-V, Co(CO)2(NO)(SMe2)⁺ at the neutral's structure is a mixture of spins (⟨S²⟩ is 1.33, against 0.75 for a pure doublet), and no energy is corrected for that. Its own record has more doubts.", "ωB97M-V": 7.33, "PBE0-D3(BJ)": 7.4, "r²SCAN-D4": 7.55, "B2GP-PLYP-D3(BJ)": 8.17}], "agreement": {"margin": 0.05, "all methods": {"on_each_member's_sign": {"agree": 13, "disagree": 0}, "on_each_pair's_order": {"agree": 41, "disagree": 23, "too_close_to_tell": 14}}, "PBE0-D3(BJ) against ωB97M-V": {"on_each_member's_sign": {"agree": 13, "disagree": 0}, "on_each_pair's_order": {"agree": 69, "disagree": 0, "too_close_to_tell": 9}, "mean_difference": 0.125, "mean_absolute_difference_as_percent_of_the_mean_size": 1.7, "mean_absolute_difference_in_changes_between_members_as_percent_of_their_mean_size": 15.8}, "r²SCAN-D4 against ωB97M-V": {"on_each_member's_sign": {"agree": 13, "disagree": 0}, "on_each_pair's_order": {"agree": 66, "disagree": 0, "too_close_to_tell": 12}, "mean_difference": 0.362, "mean_absolute_difference_as_percent_of_the_mean_size": 5.0, "mean_absolute_difference_in_changes_between_members_as_percent_of_their_mean_size": 32.9}, "B2GP-PLYP-D3(BJ) against ωB97M-V": {"on_each_member's_sign": {"agree": 13, "disagree": 0}, "on_each_pair's_order": {"agree": 44, "disagree": 23, "too_close_to_tell": 11}, "mean_difference": 0.588, "mean_absolute_difference_as_percent_of_the_mean_size": 8.7, "mean_absolute_difference_in_changes_between_members_as_percent_of_their_mean_size": 127.0}, "CCSD(T) against ωB97M-V": {"on_each_member's_sign": {"agree": 3, "disagree": 0}, "on_each_pair's_order": {"agree": 3, "disagree": 0}, "mean_difference": 0.177, "mean_absolute_difference_as_percent_of_the_mean_size": 2.4, "mean_absolute_difference_in_changes_between_members_as_percent_of_their_mean_size": 10.2}}}, {"quantity": "the adiabatic ionisation energy, in eV", "methods_and_checks": ["Single points in PySCF, in a triple-zeta basis with diffuse functions (quadruple zeta for CCSD(T)), on ωB97X-D3(BJ) structures, with a shared spin–orbit shift and, unless the value is vertical, zero-point energy. A member may never have been made. Each ion has the lowest form that any start reached. Other isomers weren't searched for, and may lie lower. The check that follows covers only the members that are marked as within it. On 23 measured adiabatic ionisation energies of transition metals' compounds (small oxides, carbonyls, Cp compounds and three monofluorides), ωB97M-V is off by a mean of 0.22 eV (2.9%), which passes the limit of 5% that was set beforehand, as do its trends."], "members": [{"member": "Co(vtms)(CO)2(NO) (L = vtms, vinyltrimethylsilane)", "note": "In ωB97M-V, Co(vtms)(CO)2(NO) is a mixture of spins (⟨S²⟩ is 0.91, against 0.00 for a pure singlet), and no energy is corrected for that. In ωB97M-V, Co(vtms)(CO)2(NO)⁺ is a mixture of spins (⟨S²⟩ is 1.50, against 0.75 for a pure doublet), and no energy is corrected for that.", "ωB97M-V": 6.84, "PBE0-D3(BJ)": 7.12, "r²SCAN-D4": 7.76, "B2GP-PLYP-D3(BJ)": 7.02}, {"member": "Co(C2Me2)(CO)2(NO) (L = C2Me2, 2-butyne)", "note": "In ωB97M-V, Co(C2Me2)(CO)2(NO) is a mixture of spins (⟨S²⟩ is 0.96, against 0.00 for a pure singlet), and no energy is corrected for that. In ωB97M-V, Co(C2Me2)(CO)2(NO)⁺ is a mixture of spins (⟨S²⟩ is 1.52, against 0.75 for a pure doublet), and no energy is corrected for that.", "ωB97M-V": 6.57, "PBE0-D3(BJ)": 6.82, "r²SCAN-D4": 7.37, "B2GP-PLYP-D3(BJ)": 7.14}, {"member": "Co(CO)2(NO)(N2) (L = N2, dinitrogen)", "note": "In ωB97M-V, Co(CO)2(NO)(N2) is a mixture of spins (⟨S²⟩ is 1.02, against 0.00 for a pure singlet), and no energy is corrected for that. In ωB97M-V, Co(CO)2(NO)(N2)⁺ is a mixture of spins (⟨S²⟩ is 1.52, against 0.75 for a pure doublet), and no energy is corrected for that.", "ωB97M-V": 7.28, "PBE0-D3(BJ)": 7.64, "r²SCAN-D4": 8.32, "B2GP-PLYP-D3(BJ)": 7.42}, {"member": "Co(CO)2(NO)(CNMe) (L = CNMe, methyl isocyanide)", "note": "In ωB97M-V, Co(CO)2(NO)(CNMe) is a mixture of spins (⟨S²⟩ is 0.87, against 0.00 for a pure singlet), and no energy is corrected for that. In ωB97M-V, Co(CO)2(NO)(CNMe)⁺ is a mixture of spins (⟨S²⟩ is 1.49, against 0.75 for a pure doublet), and no energy is corrected for that.", "ωB97M-V": 6.7, "PBE0-D3(BJ)": 7.04, "r²SCAN-D4": 7.74, "B2GP-PLYP-D3(BJ)": 6.87}, {"member": "Co(CO)2(NO)(PH3) (L = PH3, phosphine)", "note": "ωB97M-V is 0.64 eV from CCSD(T) for this value, so the main value is unsure. CCSD(T) is unsure, since its triples move it by 0.74 eV for this value. Its own record has more doubts.", "ωB97M-V": 7.04, "PBE0-D3(BJ)": 7.34, "r²SCAN-D4": 8.03, "B2GP-PLYP-D3(BJ)": 7.21, "CCSD(T)": 7.68}, {"member": "Co(CO)2(NO)(PMe3) (L = PMe3, trimethylphosphine)", "note": "In ωB97M-V, Co(CO)2(NO)(PMe3) is a mixture of spins (⟨S²⟩ is 0.77, against 0.00 for a pure singlet), and no energy is corrected for that. In ωB97M-V, Co(CO)2(NO)(PMe3)⁺ is a mixture of spins (⟨S²⟩ is 1.35, against 0.75 for a pure doublet), and no energy is corrected for that.", "ωB97M-V": 6.72, "PBE0-D3(BJ)": 6.9, "r²SCAN-D4": 7.37, "B2GP-PLYP-D3(BJ)": 6.85}, {"member": "Co(CO)2(NO)(NH3) (L = NH3, ammine)", "note": "ωB97M-V is 0.44 eV from CCSD(T) for this value, so the main value is unsure. In ωB97M-V, Co(CO)2(NO)(NH3) is a mixture of spins (⟨S²⟩ is 1.12, against 0.00 for a pure singlet), and no energy is corrected for that. Its own record has more doubts.", "ωB97M-V": 6.61, "PBE0-D3(BJ)": 6.87, "r²SCAN-D4": 7.39, "B2GP-PLYP-D3(BJ)": 6.69, "CCSD(T)": 7.05}, {"member": "Co(CO)2(NO)(NMe3) (L = NMe3, trimethylamine)", "note": "In ωB97M-V, Co(CO)2(NO)(NMe3) is a mixture of spins (⟨S²⟩ is 1.14, against 0.00 for a pure singlet), and no energy is corrected for that. In ωB97M-V, Co(CO)2(NO)(NMe3)⁺ is a mixture of spins (⟨S²⟩ is 1.51, against 0.75 for a pure doublet), and no energy is corrected for that.", "ωB97M-V": 6.53, "PBE0-D3(BJ)": 6.74, "r²SCAN-D4": 7.23, "B2GP-PLYP-D3(BJ)": 7.38}, {"member": "Co(CO)2(NO)(py) (L = py, pyridine)", "note": "In ωB97M-V, Co(CO)2(NO)(py) is a mixture of spins (⟨S²⟩ is 1.14, against 0.00 for a pure singlet), and no energy is corrected for that. In ωB97M-V, Co(CO)2(NO)(py)⁺ is a mixture of spins (⟨S²⟩ is 1.51, against 0.75 for a pure doublet), and no energy is corrected for that.", "ωB97M-V": 6.38, "PBE0-D3(BJ)": 6.6, "r²SCAN-D4": 7.1, "B2GP-PLYP-D3(BJ)": 7.27}, {"member": "Co(CO)2(NO)(NCMe) (L = NCMe, acetonitrile)", "note": "In ωB97M-V, Co(CO)2(NO)(NCMe) is a mixture of spins (⟨S²⟩ is 1.09, against 0.00 for a pure singlet), and no energy is corrected for that. In ωB97M-V, Co(CO)2(NO)(NCMe)⁺ is a mixture of spins (⟨S²⟩ is 1.52, against 0.75 for a pure doublet), and no energy is corrected for that.", "ωB97M-V": 6.4, "PBE0-D3(BJ)": 6.68, "r²SCAN-D4": 7.24, "B2GP-PLYP-D3(BJ)": 6.49}, {"member": "Co(CO)2(NO)(OH2) (L = OH2, aqua)", "note": "ωB97M-V is 0.36 eV from CCSD(T) for this value, so the main value is unsure. In ωB97M-V, Co(CO)2(NO)(OH2) is a mixture of spins (⟨S²⟩ is 1.20, against 0.00 for a pure singlet), and no energy is corrected for that. Its own record has more doubts.", "ωB97M-V": 6.7, "PBE0-D3(BJ)": 6.95, "r²SCAN-D4": 7.42, "B2GP-PLYP-D3(BJ)": 6.75, "CCSD(T)": 7.06}, {"member": "Co(CO)2(NO)(thf) (L = thf, tetrahydrofuran)", "note": "In ωB97M-V, Co(CO)2(NO)(thf) is a mixture of spins (⟨S²⟩ is 1.19, against 0.00 for a pure singlet), and no energy is corrected for that. In ωB97M-V, Co(CO)2(NO)(thf)⁺ is a mixture of spins (⟨S²⟩ is 1.55, against 0.75 for a pure doublet), and no energy is corrected for that.", "ωB97M-V": 6.39, "PBE0-D3(BJ)": 6.6, "r²SCAN-D4": 7.04, "B2GP-PLYP-D3(BJ)": 7.03}, {"member": "Co(CO)2(NO)(SMe2) (L = SMe2, dimethyl sulfide)", "note": "In ωB97M-V, Co(CO)2(NO)(SMe2) is a mixture of spins (⟨S²⟩ is 1.04, against 0.00 for a pure singlet), and no energy is corrected for that. In ωB97M-V, Co(CO)2(NO)(SMe2)⁺ is a mixture of spins (⟨S²⟩ is 1.48, against 0.75 for a pure doublet), and no energy is corrected for that.", "ωB97M-V": 6.72, "PBE0-D3(BJ)": 6.94, "r²SCAN-D4": 7.46, "B2GP-PLYP-D3(BJ)": 6.83}], "agreement": {"margin": 0.05, "all methods": {"on_each_member's_sign": {"agree": 13, "disagree": 0}, "on_each_pair's_order": {"agree": 36, "disagree": 28, "too_close_to_tell": 14}}, "PBE0-D3(BJ) against ωB97M-V": {"on_each_member's_sign": {"agree": 13, "disagree": 0}, "on_each_pair's_order": {"agree": 66, "disagree": 0, "too_close_to_tell": 12}, "mean_difference": 0.258, "mean_absolute_difference_as_percent_of_the_mean_size": 3.9, "mean_absolute_difference_in_changes_between_members_as_percent_of_their_mean_size": 21.1}, "r²SCAN-D4 against ωB97M-V": {"on_each_member's_sign": {"agree": 13, "disagree": 0}, "on_each_pair's_order": {"agree": 61, "disagree": 0, "too_close_to_tell": 17}, "mean_difference": 0.815, "mean_absolute_difference_as_percent_of_the_mean_size": 12.2, "mean_absolute_difference_in_changes_between_members_as_percent_of_their_mean_size": 55.8}, "B2GP-PLYP-D3(BJ) against ωB97M-V": {"on_each_member's_sign": {"agree": 13, "disagree": 0}, "on_each_pair's_order": {"agree": 40, "disagree": 25, "too_close_to_tell": 13}, "mean_difference": 0.313, "mean_absolute_difference_as_percent_of_the_mean_size": 4.7, "mean_absolute_difference_in_changes_between_members_as_percent_of_their_mean_size": 110.8}, "CCSD(T) against ωB97M-V": {"on_each_member's_sign": {"agree": 3, "disagree": 0}, "on_each_pair's_order": {"agree": 2, "disagree": 0, "too_close_to_tell": 1}, "mean_difference": 0.48, "mean_absolute_difference_as_percent_of_the_mean_size": 7.1, "mean_absolute_difference_in_changes_between_members_as_percent_of_their_mean_size": 65.1}}}, {"quantity": "the adiabatic electron affinity, in eV", "methods_and_checks": ["Single points in PySCF, in a triple-zeta basis with diffuse functions (quadruple zeta for CCSD(T)), on ωB97X-D3(BJ) structures, with a shared spin–orbit shift and, unless the value is vertical, zero-point energy. A member may never have been made. Each ion has the lowest form that any start reached. Other isomers weren't searched for, and may lie lower. The check that follows covers only the members that are marked as within it. On 36 measured adiabatic electron affinities of transition metals' compounds (mostly oxides and carbonyls, with only two halides), ωB97M-V is off by a mean of 0.20 eV (9.8%), which passes the limit of 12% that was set beforehand, as do its trends."], "members": [{"member": "Co(vtms)(CO)2(NO) (L = vtms, vinyltrimethylsilane)", "note": "In ωB97M-V, Co(vtms)(CO)2(NO) is a mixture of spins (⟨S²⟩ is 0.91, against 0.00 for a pure singlet), and no energy is corrected for that. In ωB97M-V, Co(vtms)(CO)2(NO)⁻ is a mixture of spins (⟨S²⟩ is 1.34, against 0.75 for a pure doublet), and no energy is corrected for that.", "ωB97M-V": 1.07, "PBE0-D3(BJ)": 1.17, "r²SCAN-D4": 1.24, "B2GP-PLYP-D3(BJ)": 0.97}, {"member": "Co(C2Me2)(CO)2(NO) (L = C2Me2, 2-butyne)", "note": "In ωB97M-V, Co(C2Me2)(CO)2(NO) is a mixture of spins (⟨S²⟩ is 0.96, against 0.00 for a pure singlet), and no energy is corrected for that. In ωB97M-V, Co(C2Me2)(CO)2(NO)⁻ is a mixture of spins (⟨S²⟩ is 1.54, against 0.75 for a pure doublet), and no energy is corrected for that.", "ωB97M-V": 0.89, "PBE0-D3(BJ)": 0.95, "r²SCAN-D4": 0.94, "B2GP-PLYP-D3(BJ)": 1.05}, {"member": "Co(CO)2(NO)(N2) (L = N2, dinitrogen)", "note": "Co(CO)2(NO)(N2)⁻ has 1 stretched or broken Co–N bond (4.00 Å). Without the long bond, its pieces are C2CoNO3 (Hirshfeld charge -0.98) and N2 (Hirshfeld charge -0.01). So this value isn't comparable with an intact ion's. In ωB97M-V, Co(CO)2(NO)(N2) is a mixture of spins (⟨S²⟩ is 1.02, against 0.00 for a pure singlet), and no energy is corrected for that. In ωB97M-V, Co(CO)2(NO)(N2)⁻ is a mixture of spins (⟨S²⟩ is 1.38, against 0.75 for a pure doublet), and no energy is corrected for that.", "ωB97M-V": 1.17, "PBE0-D3(BJ)": 1.27, "r²SCAN-D4": 1.29, "B2GP-PLYP-D3(BJ)": 1.05}, {"member": "Co(CO)2(NO)(CNMe) (L = CNMe, methyl isocyanide)", "note": "Co(CO)2(NO)(CNMe)⁻ has 1 stretched or broken Co–C bond (6.07 Å). Without the long bond, its pieces are C2CoNO3 (Hirshfeld charge -0.93) and C2H3N (Hirshfeld charge -0.07). So this value isn't comparable with an intact ion's. In r²SCAN-D4 the first search's form of Co(CO)2(NO)(CNMe)⁻ is lower than the one given, by up to 0.27 eV. In ωB97M-V, Co(CO)2(NO)(CNMe) is a mixture of spins (⟨S²⟩ is 0.87, against 0.00 for a pure singlet), and no energy is corrected for that. Its own record has more doubts.", "ωB97M-V": 0.61, "PBE0-D3(BJ)": 0.61, "r²SCAN-D4": 0.52, "B2GP-PLYP-D3(BJ)": 0.3}, {"member": "Co(CO)2(NO)(PH3) (L = PH3, phosphine)", "note": "In ωB97M-V, Co(CO)2(NO)(PH3) is a mixture of spins (⟨S²⟩ is 0.82, against 0.00 for a pure singlet), and no energy is corrected for that. In ωB97M-V, Co(CO)2(NO)(PH3)⁻ is a mixture of spins (⟨S²⟩ is 1.10, against 0.75 for a pure doublet), and no energy is corrected for that.", "ωB97M-V": 0.73, "PBE0-D3(BJ)": 0.86, "r²SCAN-D4": 0.96, "B2GP-PLYP-D3(BJ)": 0.78, "CCSD(T)": 0.72}, {"member": "Co(CO)2(NO)(PMe3) (L = PMe3, trimethylphosphine)", "note": "In ωB97M-V, Co(CO)2(NO)(PMe3) is a mixture of spins (⟨S²⟩ is 0.77, against 0.00 for a pure singlet), and no energy is corrected for that. In ωB97M-V, Co(CO)2(NO)(PMe3)⁻ is a mixture of spins (⟨S²⟩ is 1.27, against 0.75 for a pure doublet), and no energy is corrected for that.", "ωB97M-V": 0.5, "PBE0-D3(BJ)": 0.56, "r²SCAN-D4": 0.6, "B2GP-PLYP-D3(BJ)": -0.02}, {"member": "Co(CO)2(NO)(NH3) (L = NH3, ammine)", "note": "Co(CO)2(NO)(NH3)⁻ has 1 stretched or broken Co–N bond (3.53 Å). Without the long bond, its pieces are C2CoNO3 (Hirshfeld charge -0.96) and NH3 (Hirshfeld charge -0.04). So this value isn't comparable with an intact ion's. In ωB97M-V, Co(CO)2(NO)(NH3) is a mixture of spins (⟨S²⟩ is 1.12, against 0.00 for a pure singlet), and no energy is corrected for that. In ωB97M-V, Co(CO)2(NO)(NH3)⁻ is a mixture of spins (⟨S²⟩ is 1.38, against 0.75 for a pure doublet), and no energy is corrected for that.", "ωB97M-V": 0.85, "PBE0-D3(BJ)": 1.02, "r²SCAN-D4": 1.17, "B2GP-PLYP-D3(BJ)": 0.84, "CCSD(T)": 0.92}, {"member": "Co(CO)2(NO)(NMe3) (L = NMe3, trimethylamine)", "note": "Co(CO)2(NO)(NMe3)⁻ has 1 stretched or broken Co–N bond (3.06 Å). Without the long bond, its pieces are C2CoNO3 (Hirshfeld charge -0.97) and C3H9N (Hirshfeld charge -0.03). So this value isn't comparable with an intact ion's. In ωB97M-V, Co(CO)2(NO)(NMe3) is a mixture of spins (⟨S²⟩ is 1.14, against 0.00 for a pure singlet), and no energy is corrected for that. In ωB97M-V, Co(CO)2(NO)(NMe3)⁻ is a mixture of spins (⟨S²⟩ is 1.41, against 0.75 for a pure doublet), and no energy is corrected for that.", "ωB97M-V": 0.5, "PBE0-D3(BJ)": 0.71, "r²SCAN-D4": 0.83, "B2GP-PLYP-D3(BJ)": 0.19}, {"member": "Co(CO)2(NO)(py) (L = py, pyridine)", "note": "Co(CO)2(NO)(py)⁻ has 1 stretched or broken Co–N bond (6.28 Å). Without the long bond, its pieces are C2CoNO3 (Hirshfeld charge -0.91) and C5H5N (Hirshfeld charge -0.09). So this value isn't comparable with an intact ion's. In ωB97M-V, Co(CO)2(NO)(py) is a mixture of spins (⟨S²⟩ is 1.14, against 0.00 for a pure singlet), and no energy is corrected for that. In ωB97M-V, Co(CO)2(NO)(py)⁻ is a mixture of spins (⟨S²⟩ is 1.38, against 0.75 for a pure doublet), and no energy is corrected for that.", "ωB97M-V": 0.85, "PBE0-D3(BJ)": 1.01, "r²SCAN-D4": 1.13, "B2GP-PLYP-D3(BJ)": 0.8}, {"member": "Co(CO)2(NO)(NCMe) (L = NCMe, acetonitrile)", "note": "Co(CO)2(NO)(NCMe)⁻ has 1 stretched or broken Co–N bond (6.12 Å). Without the long bond, its pieces are C2CoNO3 (Hirshfeld charge -0.93) and C2H3N (Hirshfeld charge -0.07). So this value isn't comparable with an intact ion's. In ωB97M-V, Co(CO)2(NO)(NCMe) is a mixture of spins (⟨S²⟩ is 1.09, against 0.00 for a pure singlet), and no energy is corrected for that. In ωB97M-V, Co(CO)2(NO)(NCMe)⁻ is a mixture of spins (⟨S²⟩ is 1.38, against 0.75 for a pure doublet), and no energy is corrected for that.", "ωB97M-V": 1.13, "PBE0-D3(BJ)": 1.26, "r²SCAN-D4": 1.36, "B2GP-PLYP-D3(BJ)": 1.02}, {"member": "Co(CO)2(NO)(OH2) (L = OH2, aqua)", "note": "Co(CO)2(NO)(OH2)⁻ has 1 stretched or broken Co–O bond (3.29 Å). Without the long bond, its pieces are C2CoNO3 (Hirshfeld charge -0.93) and OH2 (Hirshfeld charge -0.07). So this value isn't comparable with an intact ion's. In ωB97M-V, Co(CO)2(NO)(OH2) is a mixture of spins (⟨S²⟩ is 1.20, against 0.00 for a pure singlet), and no energy is corrected for that. In ωB97M-V, Co(CO)2(NO)(OH2)⁻ is a mixture of spins (⟨S²⟩ is 1.37, against 0.75 for a pure doublet), and no energy is corrected for that.", "ωB97M-V": 1.38, "PBE0-D3(BJ)": 1.61, "r²SCAN-D4": 1.83, "B2GP-PLYP-D3(BJ)": 1.51, "CCSD(T)": 1.59}, {"member": "Co(CO)2(NO)(thf) (L = thf, tetrahydrofuran)", "note": "Co(CO)2(NO)(thf)⁻ has 1 stretched or broken Co–O bond (4.92 Å). Without the long bond, its pieces are C2CoNO3 (Hirshfeld charge -0.91) and C4H8O (Hirshfeld charge -0.09). So this value isn't comparable with an intact ion's. In ωB97M-V, Co(CO)2(NO)(thf) is a mixture of spins (⟨S²⟩ is 1.19, against 0.00 for a pure singlet), and no energy is corrected for that. In ωB97M-V, Co(CO)2(NO)(thf)⁻ is a mixture of spins (⟨S²⟩ is 1.38, against 0.75 for a pure doublet), and no energy is corrected for that.", "ωB97M-V": 1.13, "PBE0-D3(BJ)": 1.35, "r²SCAN-D4": 1.53, "B2GP-PLYP-D3(BJ)": 1.11}, {"member": "Co(CO)2(NO)(SMe2) (L = SMe2, dimethyl sulfide)", "note": "Co(CO)2(NO)(SMe2)⁻ has 1 stretched or broken C–S bond (3.63 Å) and 1 new C–C contact at a bonding distance (1.53 Å). So this value isn't comparable with an intact ion's. That form came from a start with a ligand already split, which anions with most other ligands didn't have. In B2GP-PLYP-D3(BJ) the first search's form of Co(CO)2(NO)(SMe2)⁻ is lower than the one given, by up to 0.14 eV. The methods disagree on the form of Co(CO)2(NO)(SMe2)⁻: another is lower in B2GP-PLYP-D3(BJ), by up to 0.60 eV. Its own record has more doubts.", "ωB97M-V": 0.87, "PBE0-D3(BJ)": 1.12, "r²SCAN-D4": 1.29}]}, {"quantity": "the peak of the total cross section for ionisation by electrons, in Å²", "methods_and_checks": ["The binary-encounter-Bethe (BEB) model, on PySCF's Hartree–Fock orbitals with its threshold moved to DFT's ionisation energy, or on G₀W₀'s levels from ωB97X-D3(BJ). Both have core potentials beyond Ne. On 1 measured peak cross section of a transition metal's compound, BEB on Hartree–Fock's levels is off by 0.30 Å² (2.0%), but that is too few to judge."], "members": [{"member": "Co(vtms)(CO)2(NO) (L = vtms, vinyltrimethylsilane)", "note": "In ωB97M-V, Co(vtms)(CO)2(NO) is a mixture of spins (⟨S²⟩ is 0.91, against 0.00 for a pure singlet), and no energy is corrected for that.", "BEB on Hartree–Fock's levels": 25.4, "BEB on G₀W₀'s levels": 31.0}, {"member": "Co(C2Me2)(CO)2(NO) (L = C2Me2, 2-butyne)", "note": "Hartree–Fock's electronic state is only partly like DFT's, so the sum on its levels is rougher than usual. In ωB97M-V, Co(C2Me2)(CO)2(NO) is a mixture of spins (⟨S²⟩ is 0.96, against 0.00 for a pure singlet), and no energy is corrected for that.", "BEB on Hartree–Fock's levels": 19.4, "BEB on G₀W₀'s levels": 23.3}, {"member": "Co(CO)2(NO)(N2) (L = N2, dinitrogen)", "note": "Hartree–Fock's electronic state is only partly like DFT's, so the sum on its levels is rougher than usual. In ωB97M-V, Co(CO)2(NO)(N2) is a mixture of spins (⟨S²⟩ is 1.02, against 0.00 for a pure singlet), and no energy is corrected for that.", "BEB on Hartree–Fock's levels": 13.0, "BEB on G₀W₀'s levels": 16.1}, {"member": "Co(CO)2(NO)(CNMe) (L = CNMe, methyl isocyanide)", "note": "In ωB97M-V, Co(CO)2(NO)(CNMe) is a mixture of spins (⟨S²⟩ is 0.87, against 0.00 for a pure singlet), and no energy is corrected for that.", "BEB on Hartree–Fock's levels": 15.9, "BEB on G₀W₀'s levels": 20.2}, {"member": "Co(CO)2(NO)(PH3) (L = PH3, phosphine)", "note": "In ωB97M-V, Co(CO)2(NO)(PH3) is a mixture of spins (⟨S²⟩ is 0.82, against 0.00 for a pure singlet), and no energy is corrected for that.", "BEB on Hartree–Fock's levels": 14.4, "BEB on G₀W₀'s levels": 17.9}, {"member": "Co(CO)2(NO)(PMe3) (L = PMe3, trimethylphosphine)", "note": "In ωB97M-V, Co(CO)2(NO)(PMe3) is a mixture of spins (⟨S²⟩ is 0.77, against 0.00 for a pure singlet), and no energy is corrected for that.", "BEB on Hartree–Fock's levels": 21.4, "BEB on G₀W₀'s levels": 26.3}, {"member": "Co(CO)2(NO)(NH3) (L = NH3, ammine)", "note": "In ωB97M-V, Co(CO)2(NO)(NH3) is a mixture of spins (⟨S²⟩ is 1.12, against 0.00 for a pure singlet), and no energy is corrected for that.", "BEB on Hartree–Fock's levels": 13.4, "BEB on G₀W₀'s levels": 17.1}, {"member": "Co(CO)2(NO)(NMe3) (L = NMe3, trimethylamine)", "note": "In ωB97M-V, Co(CO)2(NO)(NMe3) is a mixture of spins (⟨S²⟩ is 1.14, against 0.00 for a pure singlet), and no energy is corrected for that.", "BEB on Hartree–Fock's levels": 20.2, "BEB on G₀W₀'s levels": 24.8}, {"member": "Co(CO)2(NO)(py) (L = py, pyridine)", "note": "In ωB97M-V, Co(CO)2(NO)(py) is a mixture of spins (⟨S²⟩ is 1.14, against 0.00 for a pure singlet), and no energy is corrected for that.", "BEB on Hartree–Fock's levels": 21.3, "BEB on G₀W₀'s levels": 26.6}, {"member": "Co(CO)2(NO)(NCMe) (L = NCMe, acetonitrile)", "note": "In ωB97M-V, Co(CO)2(NO)(NCMe) is a mixture of spins (⟨S²⟩ is 1.09, against 0.00 for a pure singlet), and no energy is corrected for that.", "BEB on Hartree–Fock's levels": 16.2, "BEB on G₀W₀'s levels": 20.4}, {"member": "Co(CO)2(NO)(OH2) (L = OH2, aqua)", "note": "Hartree–Fock settled in another electronic state than DFT's, so the sum on its levels is rougher than usual. In ωB97M-V, Co(CO)2(NO)(OH2) is a mixture of spins (⟨S²⟩ is 1.20, against 0.00 for a pure singlet), and no energy is corrected for that.", "BEB on Hartree–Fock's levels": 13.0, "BEB on G₀W₀'s levels": 16.3}, {"member": "Co(CO)2(NO)(thf) (L = thf, tetrahydrofuran)", "note": "In ωB97M-V, Co(CO)2(NO)(thf) is a mixture of spins (⟨S²⟩ is 1.19, against 0.00 for a pure singlet), and no energy is corrected for that.", "BEB on Hartree–Fock's levels": 20.7, "BEB on G₀W₀'s levels": 25.9}, {"member": "Co(CO)2(NO)(SMe2) (L = SMe2, dimethyl sulfide)", "note": "Hartree–Fock settled in another electronic state than DFT's, so the sum on its levels is rougher than usual. In ωB97M-V, Co(CO)2(NO)(SMe2) is a mixture of spins (⟨S²⟩ is 1.04, against 0.00 for a pure singlet), and no energy is corrected for that.", "BEB on Hartree–Fock's levels": 18.9, "BEB on G₀W₀'s levels": 23.1}], "agreement": {"BEB on G₀W₀'s levels against BEB on Hartree–Fock's levels": {"on_each_member's_sign": {"agree": 13, "disagree": 0}, "on_each_pair's_order": {"agree": 76, "disagree": 1, "too_close_to_tell": 1}, "mean_difference": 4.29, "mean_absolute_difference_as_percent_of_the_mean_size": 23.9, "mean_absolute_difference_in_changes_between_members_as_percent_of_their_mean_size": 20.6}}}, {"quantity": "the mean static electronic polarisability, in Å³", "methods_and_checks": ["ωB97M-V without its VV10 term, in PySCF, with all electrons in x2c-TZVPPall and diffuse functions. The polarisability is the electronic part alone, from the dipole in small static fields. The check that follows covers only the members that are marked as within it. On 16 measured polarisabilities (of hydrides, halides, three metallocenes and OsO4), ωB97M-V is off by a mean of 0.31 Å³ (3.6%), which passes the limit of 6% that was set beforehand, as do its trends."], "members": [{"member": "Co(vtms)(CO)2(NO) (L = vtms, vinyltrimethylsilane)", "note": "In ωB97M-V, Co(vtms)(CO)2(NO) is a mixture of spins (⟨S²⟩ is 0.91, against 0.00 for a pure singlet), and no energy is corrected for that.", "ωB97M-V": 23.9}, {"member": "Co(C2Me2)(CO)2(NO) (L = C2Me2, 2-butyne)", "note": "In ωB97M-V, Co(C2Me2)(CO)2(NO) is a mixture of spins (⟨S²⟩ is 0.96, against 0.00 for a pure singlet), and no energy is corrected for that.", "ωB97M-V": 18.6}, {"member": "Co(CO)2(NO)(N2) (L = N2, dinitrogen)", "note": "In ωB97M-V, Co(CO)2(NO)(N2) is a mixture of spins (⟨S²⟩ is 1.02, against 0.00 for a pure singlet), and no energy is corrected for that.", "ωB97M-V": 13.6}, {"member": "Co(CO)2(NO)(CNMe) (L = CNMe, methyl isocyanide)", "note": "In ωB97M-V, Co(CO)2(NO)(CNMe) is a mixture of spins (⟨S²⟩ is 0.87, against 0.00 for a pure singlet), and no energy is corrected for that.", "ωB97M-V": 16.8}, {"member": "Co(CO)2(NO)(PH3) (L = PH3, phosphine)", "note": "In ωB97M-V, Co(CO)2(NO)(PH3) is a mixture of spins (⟨S²⟩ is 0.82, against 0.00 for a pure singlet), and no energy is corrected for that.", "ωB97M-V": 15.6}, {"member": "Co(CO)2(NO)(PMe3) (L = PMe3, trimethylphosphine)", "note": "In ωB97M-V, Co(CO)2(NO)(PMe3) is a mixture of spins (⟨S²⟩ is 0.77, against 0.00 for a pure singlet), and no energy is corrected for that.", "ωB97M-V": 20.9}, {"member": "Co(CO)2(NO)(NH3) (L = NH3, ammine)", "note": "In ωB97M-V, Co(CO)2(NO)(NH3) is a mixture of spins (⟨S²⟩ is 1.12, against 0.00 for a pure singlet), and no energy is corrected for that.", "ωB97M-V": 13.3}, {"member": "Co(CO)2(NO)(NMe3) (L = NMe3, trimethylamine)", "note": "In ωB97M-V, Co(CO)2(NO)(NMe3) is a mixture of spins (⟨S²⟩ is 1.14, against 0.00 for a pure singlet), and no energy is corrected for that.", "ωB97M-V": 18.3}, {"member": "Co(CO)2(NO)(py) (L = py, pyridine)", "note": "In ωB97M-V, Co(CO)2(NO)(py) is a mixture of spins (⟨S²⟩ is 1.14, against 0.00 for a pure singlet), and no energy is corrected for that.", "ωB97M-V": 21.0}, {"member": "Co(CO)2(NO)(NCMe) (L = NCMe, acetonitrile)", "note": "In ωB97M-V, Co(CO)2(NO)(NCMe) is a mixture of spins (⟨S²⟩ is 1.09, against 0.00 for a pure singlet), and no energy is corrected for that.", "ωB97M-V": 16.5}, {"member": "Co(CO)2(NO)(OH2) (L = OH2, aqua)", "note": "In ωB97M-V, Co(CO)2(NO)(OH2) is a mixture of spins (⟨S²⟩ is 1.20, against 0.00 for a pure singlet), and no energy is corrected for that.", "ωB97M-V": 12.7}, {"member": "Co(CO)2(NO)(thf) (L = thf, tetrahydrofuran)", "note": "In ωB97M-V, Co(CO)2(NO)(thf) is a mixture of spins (⟨S²⟩ is 1.19, against 0.00 for a pure singlet), and no energy is corrected for that.", "ωB97M-V": 18.8}, {"member": "Co(CO)2(NO)(SMe2) (L = SMe2, dimethyl sulfide)", "note": "In ωB97M-V, Co(CO)2(NO)(SMe2) is a mixture of spins (⟨S²⟩ is 1.04, against 0.00 for a pure singlet), and no energy is corrected for that.", "ωB97M-V": 18.3}]}]}